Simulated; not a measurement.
{"formula": "Y2Fe3Al9", "space_group": "C2/c", "property": "Bader charges", "method": {"name": "r²SCAN, with Bader's analysis of the density", "program": "our DFT code", "known_error": "In our tests on over 100 crystals, our DFT code's and VASP's mean charges of an element differed by 0.01 e in the median, and by about 0.3 e at most, in perchlorates, where our DFT code's match a calculation with all the electrons."}, "notes": ["Sites are numbered by element in the order of the structure's list, and are given only where an element's atoms differ by 0.05 e or more.", "A Bader charge is not an oxidation state: in a salt it's usually smaller, and in an alloy it also counts how the atoms share the space.", "Our own script averages the atoms' charges, and gives any maximum of the density on a bond between two like atoms of a non-metal or metalloid to those atoms.", "Electrons between the atoms, as in an electride, count as an atom's unless the density has a maximum there.", "The remaining notes are on the crystal's structure and ground state.", "r²SCAN puts the magnetic metals Cr, Fe and Co too low in energy beside many of their compounds, so one that has been made can seem unstable, most of all where that element is among its competing phases.", "r²SCAN can give a metal moments that are too large, or that the real one lacks, and can choose the wrong order."], "values": {"mean_charges_e": {"Y": 1.49, "Fe": -2.59, "Al": 0.53}, "charges_of_unlike_sites_e": {"Fe1": -2.47, "Fe2": -2.64, "Al1": 0.37, "Al2": 0.61, "Al3": 0.73, "Al4": 0.33, "Al5": 0.54}, "mean_basin_volumes_Å3": {"Y": 15.5, "Fe": 24.6, "Al": 13.6}}, "structure": {"cell": {"a": 13.082, "b": 7.363, "c": 10.406, "beta": 114.99}, "sites": [["Y", "8f", 0.1715, 0.0773, 0.2482], ["Fe", "4c", 0.25, 0.25, 0], ["Fe", "8f", 0.0863, 0.2402, 0.5046], ["Al", "4e", 0, 0.3558, 0.25], ["Al", "8f", 0.0599, 0.085, 0.9276], ["Al", "8f", 0.0963, 0.4152, 0.0449], ["Al", "8f", 0.105, 0.3183, 0.7486], ["Al", "8f", 0.2236, 0.4139, 0.4328]], "relaxed_in": "r²SCAN", "starting_structure": "a calculated one from the Alexandria database"}, "ground_state": {"method": "r²SCAN", "program": "our DFT code", "energy_above_hull_meV_per_atom": 62, "magnetic_order": "antiferromagnetic"}, "run_times": {"this_property": ["Our DFT code, r²SCAN single point with Bader charges (56 atoms, 100 k-points, spin-polarised): 5.0 min on 16 vCPUs (Intel Xeon)."]}}